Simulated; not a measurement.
{"film": "amorphous In–Zn oxide (In:Zn = 1:1)", "defect": "an oxygen vacancy", "method": "Plane-wave PAW DFT in VASP 6.6.1, with the potentials In_d, Ga_d_GW, Zn, O and H, at 450 eV, in a periodic amorphous cell of about 72 metal atoms, made self-consistent at the one k-point (¼, ¼, ¼). Each run begins with a rough one in PBEsol, which in a charged cell gives a BRMIX warning, as it starts from neutral atoms. Every run is a single point at a structure that r²SCAN relaxed in our DFT code, in a cell that a learned potential had quenched. A defect's structure is a minimum from a search about one site. It needn't be the lowest there, nor its charge the stable one. The cell has one defect for about 100 O, and a uniform background cancels any charge. Its O are matched to the perfect film's by the least movement, which also names any vacant site, and a distance from the defect is from the nearest of that site and its H. r²SCAN and LAK are meta-GGAs, and HSE06 is a screened hybrid. A quadrupole coupling, as NMR sees it, is C_Q = eQV_zz/h, where V_zz is the largest principal value in size of the electric field gradient at the nucleus, with the atoms at rest and no spin. η is that tensor's asymmetry, from 0 to 1, and near 1 the sign of C_Q means little. Q is 2.85783 for ²H, −25.58 for ¹⁷O, 772 for ¹¹⁵In, 107 for ⁷¹Ga and 122 for ⁶⁷Zn, in mb (Pyykkö, Mol. Phys. 116, 1328, 2018), the last good to 8%. The cores are frozen, so their polarisation is left out. The atoms described are any H, any hydroxyl's O, the nearest metal to any H on metal and, where electrons are trapped, the nearby metal or pair of metals whose spheres gain most s electrons in r²SCAN. Beside an H, those must also match the metals that hold the electrons in our DFT code. If that leaves no O or no metal, the most changed one is added, which is that within 4 Å whose 1s level the defect moves most, up or down. In, Ga and Zn count as bonded to O within 2.65, 2.35 and 2.5 Å, and to H within 2.45, 2.2 and 2.25, and H to O within 1.3.", "film's_making": "The film is modelled by 7 cubic, periodic and stoichiometric cells of 162 atoms, with no surface and no hydrogen of their own. A learned potential cooled each from a melt, at 10 K/ps from 1,900 to 700 K, at no pressure. 5 more of this film's cells were dropped for beginning to crystallise. r²SCAN relaxed the cells to zero pressure, though a cube keeps a shear stress of about 1 GPa, and aged them: it put a vacancy (neutral, and +2) or a proton at each O, or a hydride beside each metal atom, relaxed, undid that and relaxed again, and kept any form that was over 0.04 eV lower with no O–O or metal–metal bond. A wider search can still find lower ones. A sputtered or ALD film isn't made so, and its structure may differ.", "known_errors": "Against PySCF's r²SCAN with all electrons in 11 small molecules, the gradients at In, Ga and Zn were on average 10 to 12% too small with the usual potentials, and 2 to 4% with semicore ones, which free the next s and p shells. With either they were about 4% too small at O, and 3% too large at H. In four cells of amorphous InGaZnO₄, semicore potentials raised In's by 10%, Ga's by 9% and Zn's by 4%. No value here is corrected for that. In five defects' cells with the usual potentials, a cutoff of 600 eV or four k-points moved an element's in r²SCAN by under 1% on average. No larger cell was tried, and no second code has repeated a film.", "lab_check": "Against seven measured couplings of Zn, Ga and O in crystalline oxides and hydroxides, r²SCAN's median miss was 20%, which misses our bar of 15%, LAK's 20% and HSE06's 18%. r²SCAN's were 20 to 26% too small at three Ga, 43% at the one Zn, and up to 17% too large at three O. With semicore potentials, which we tried afterwards, its median miss was 18%. We found none at In or H, or in a film.", "series": "Quadrupole couplings: oxygen vacancies in amorphous In–Zn oxide (In:Zn = 1:1)", "cell": {"name": "cell 2, site 93", "atoms_with_no_defect": "In36 Zn36 O90", "side_Å": 12.77, "film's_density_g/cm³": 6.32}, "charge": "+2", "metals_about_the_vacant_site_in_the_perfect_film": "InZn3", "atoms_within_4_Å_of_the_defect_or_described_below,_by_their_numbers_in_this_cell,_xyz_in_Å": "the vacant site: 0.00 0.00 0.00; O 100: -0.78 -1.42 -0.45; Zn 52: -1.67 0.25 -0.92; In 11: 1.31 -1.55 -0.42; Zn 37: 1.08 1.95 0.05; O 148: -0.69 2.54 0.74; O 101: -2.90 0.43 0.73; Zn 71: -1.20 -2.34 1.58; O 145: -0.75 0.48 -2.95; O 120: 2.21 1.62 -1.48; O 138: 2.02 1.74 1.72; O 96: 2.92 -1.06 0.68; O 88: 0.66 -2.56 1.78; Zn 50: 1.17 0.74 -2.93; Zn 39: -2.00 1.53 2.08; O 127: 1.87 -1.09 -2.51; O 104: -2.69 1.75 -1.56; O 121: -0.85 0.85 3.42; Zn 56: 3.01 0.09 2.21; In 15: -0.91 -3.45 -1.38; Zn 58: -1.99 3.34 -0.57; O 151: 1.23 -3.68 -0.73", "nuclei": [{"nucleus": "¹⁷O of atom 100", "is": "the most changed O within 4 Å", "neighbours_(and_how_many_O_each_metal_has)": "Zn at 1.94 Å (4 O), In at 2.09 Å (5 O), In at 2.24 Å (6 O), Zn at 2.27 Å (4 O)", "from_the_defect_Å": 1.68, "in_the_perfect_film": "Zn at 1.97 Å (4 O), In at 2.12 Å (6 O), In at 2.16 Å (6 O), Zn at 2.22 Å (5 O)", "moved_from_there_Å": 1.23, "in_the_perfect_film_in_r²SCAN": {"C_Q_MHz": -1.6, "η": 0.81}, "C_Q_MHz": {"r²SCAN": 2.96, "LAK": 2.8, "HSE06": 3.15}, "η": {"r²SCAN": 0.32, "LAK": 0.3, "HSE06": 0.34}}, {"nucleus": "⁶⁷Zn of atom 52", "is": "the most changed metal within 4 Å", "neighbours": "O at 1.92, 1.94, 2.06 and 2.24 Å; nearest metal Zn at 3.12 Å", "from_the_defect_Å": 1.92, "in_the_perfect_film": "O at 1.92, 1.95, 1.97 and 2.05 Å; nearest metal Zn at 2.83 Å", "moved_from_there_Å": 0.43, "in_the_perfect_film_in_r²SCAN": {"C_Q_MHz": -21.9, "η": 0.22}, "C_Q_MHz": {"r²SCAN": 51.0, "LAK": 52.1, "HSE06": 51.1}, "η": {"r²SCAN": 0.47, "LAK": 0.47, "HSE06": 0.52}}], "other_atoms_within_4_Å": {"columns": "the atom (and its neighbours), its distance from the defect in Å, C_Q in MHz in the perfect film in r²SCAN, the same here in r²SCAN, LAK and HSE06, and η here in r²SCAN", "rows": ["In 11 (5 O) 2.07 230 -320 -317 -343 0.17", "Zn 37 (4 O) 2.23 15.8 31.2 32.0 31.9 0.45", "O 148 (InZn3) 2.73 -2.14 2.78 2.71 2.85 0.57", "O 101 (InZn3) 3.02 2.74 1.46 1.41 1.44 0.78", "Zn 71 (4 O, was 5 O) 3.07 23.5 -35.9 -36.1 -38.0 0.38", "O 145 (InZn3) 3.08 1.54 1.15 -1.07 1.27 0.95", "O 120 (In2Zn2) 3.11 -2.45 -3.14 -3.08 -3.20 0.36", "O 138 (InZn3) 3.18 -1.75 -1.20 -1.16 -1.28 0.65", "O 96 (InZn2) 3.18 4.43 4.82 4.48 5.03 0.80", "O 88 (In2Zn2) 3.18 3.73 2.35 2.16 2.48 0.23", "Zn 50 (4 O) 3.24 26.6 24.4 25.0 24.6 0.53", "Zn 39 (4 O) 3.26 -12.9 -22.1 -22.3 -23.0 0.83", "O 127 (In2Zn2) 3.31 3.39 3.50 3.33 3.68 0.23", "O 104 (In2Zn2) 3.56 1.47 1.14 1.02 1.24 0.61", "O 121 (InZn2) 3.63 3.06 3.75 3.37 4.00 0.22", "Zn 56 (4 O) 3.74 -13.3 -15.1 -15.4 -15.8 0.88", "In 15 (6 O) 3.83 141 -115 -113 -121 0.86", "Zn 58 (5 O) 3.93 -14.7 21.2 21.6 21.3 0.55", "O 151 (In3Zn) 3.94 -2.89 -2.55 -2.44 -2.71 0.28"]}, "run_times": ["r²SCAN ground state, with core levels and field gradients, in VASP, 2 runs (161 to 162 atoms): 819 to 1,083 s each on 16 vCPUs (AMD EPYC).", "LAK ground state, with core levels and field gradients, in VASP (161 atoms): 681 s on 16 vCPUs (Intel Xeon).", "HSE06 ground state, with core levels and field gradients, in VASP (161 atoms): 2,621 s on 16 vCPUs (AMD EPYC)."]}